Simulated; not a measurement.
{"formula": "Fr2NaGaF6", "space_group": "R-3m", "property": "refractive index and optical absorption", "method": {"name": "r²SCAN with spin–orbit coupling, by independent particles, with the shift that would give HSE06's gap without the coupling, and without excitons, local fields or phonons", "program": "dft", "known_error": "In our tests it missed 15 measured gaps of compounds of Tl, Pb or Bi by 0.4 eV on average, mostly too low, and eight refractive indices were 4% too high."}, "notes": ["Each transition is smeared by 0.1 eV, which limits how well an onset is placed.", "The onsets rest on HSE06's gap, which is too narrow in such halides, and leave out excitons, which lower a real edge and so take back part of that error. In our tests on five, that gap lay from 1.5 eV under the measured edge of absorption to 0.3 above it.", "The remaining notes are on the crystal's structure and ground state.", "Nearly all the compounds of Fr from which the hull is built are copies of like elements' compounds, so a missing competing phase is likelier than usual.", "The gap of a halide in r²SCAN is typically 25 to 35% too narrow, by our tests.", "With spin–orbit coupling a gap in r²SCAN is usually too narrow, so it needn't be nearer the real one than the gap without."], "values": {"refractive_index_at_long_wavelengths": 1.54, "electronic_permittivity": 2.36, "refractive_index_at_589_nm": 1.55, "birefringence_at_long_wavelengths": 0.0, "birefringence_at_589_nm": 0.0, "abbe_number": 82, "onset_of_direct_absorption_at_1_per_μm_eV": 7.74, "onset_above_band_gap_eV": 0.11, "onset_of_direct_absorption_at_10_per_μm_eV": 8.61, "direct_absorption_at_589_nm_per_μm": 0, "efficiency_of_an_ideal_solar_cell_0.5_μm_thick_by_direct_absorption_percent": 0.0}, "structure": {"cell": {"a": 6.337, "c": 30.437}, "sites": [["Fr", "6c", 0, 0, 0.128], ["Fr", "6c", 0, 0, 0.2819], ["Na", "6c", 0, 0, 0.4029], ["Ga", "3a", 0, 0, 0], ["Ga", "3b", 0, 0, 0.5], ["F", "18h", 0.1382, 0.8618, 0.4622], ["F", "18h", 0.1441, 0.8559, 0.0356]], "relaxed_in": "r²SCAN", "starting_structure": "a guess, made by putting other elements into another crystal's structure, with its cell estimated from like compounds, by learned potentials and a fit to DFT's volumes"}, "ground_state": {"method": "r²SCAN", "program": "dft", "energy_above_hull_meV_per_atom": 0, "magnetic_order": "none"}, "notes_on_the_results": {"notes": ["Every transition is moved up by 1.16 eV, which without the coupling would make the least direct gap 8.03 eV, as in HSE06. The coupling narrows r²SCAN's least direct gap by 0.41 eV, to 6.47 eV, which the shift makes 7.62 eV. The band gap is taken as 7.62 eV too, since the change in r²SCAN's would leave the one in HSE06 at 7.65 eV, above that direct gap.", "Some polarisation reaches 1 per μm at 7.69 eV, and at 7.80 eV all of them do, a spread of 0.11 eV. By axis, it is first reached at 7.69 eV across c and 7.80 eV along c.", "Up to 15 eV, the mean ε₂, smoothed by 0.1 eV, has a peak of 2.9 at 13.5 eV.", "Without the coupling, by the same functional and shift, absorption would reach 1 per μm at 8.06 eV, which is 0.09 eV above its band gap of 7.97 eV; the spread between polarisations would be 0.12 eV; the index at 589 nm would be 1.54; the Abbe number would be 86.6; a film's efficiency would be 0.0%.", "HSE06's own gap with the coupling is 7.44 eV, where this spectrum takes 7.62."]}, "run_times": {"this_property": ["r²SCAN single point (20 atoms, 32 k-points): 24 s on 4 vCPUs (Intel Xeon).", "HSE06 single point with band energies (20 atoms, 25 k-points, bands at 4 k-points): 28 s on 32 vCPUs (Intel Xeon).", "r²SCAN+SOC single point with band energies (20 atoms, 32 k-points, with a search for the band edges over many further k-points): 4.3 min on 16 vCPUs (Intel Xeon).", "r²SCAN+SOC single point with independent-particle optics (20 atoms, 108 k-points, 2,916-point k-mesh for the optics, 162 empty bands): 85 min on 32 vCPUs (Intel Xeon).", "r²SCAN single point with independent-particle optics (20 atoms, 108 k-points, 2,916-point k-mesh for the optics, 81 empty bands): 2.9 min on 16 vCPUs (AMD EPYC).", "r²SCAN single point with independent-particle optics (20 atoms, 49 k-points, 81 empty bands, k·p interpolation between the k-points): 9.7 min on 4 vCPUs (Intel Xeon).", "Together these used 48 vCPU-hours."]}}